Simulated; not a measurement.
{"step": "Co(CH2CHCH2)(CO)* → Co(CO)* + CH2CHCH2*", "face": "CoAl(110)", "about": "Part of a network of reactions for the thermal atomic layer deposition of CoAl on itself. The slab was cut from the crystal at rev-vdW-DF2's lattice (a = 2.839 Å), and is 6.2 Å thick, with its lowest 50% of atoms held and Al and Co outermost. It's the face that NiAl and RhAl have lowest in rev-vdW-DF2, and its surface energy is 5% above that of CoAl's own lowest, (210), at the middle of the film's range of chemical potentials. In rev-vdW-DF2's tests of this slab with Cl, CO and an adatom, a finer k-mesh than the energies' moved an energy of adsorption by up to 0.02 eV (0.8%), a wider cell (where the site was the same) by 0.006 eV (0.3%), and more held layers by 0.04 eV (1.9%), where the percentages are of those energies' mean size. The clean slab has no moment in rev-vdW-DF2, but r²SCAN+rVV10 has a magnetic state that is 41 meV an atom lower, which isn't used.", "method": "Plane-wave PAW DFT in our DFT code. rev-vdW-DF2 made the structures and vibrations, from starts that learned potentials proposed, and r²SCAN+rVV10, optB88-vdW and RPBE are single points on those structures. optB88-vdW is close kin to rev-vdW-DF2, so their agreement shows little, and RPBE has no dispersion, so it binds large fragments too weakly. A star marks what is adsorbed. Each fragment is alone in its cell on a clean face, where a film that grows is crowded and rough. Energies are electronic, with no zero-point energy unless they say so. The slab is Al32Co32, with its lowest 32 atoms held, in a cell of 0.91 nm² by 22.5 Å, with a dipole correction. Its k-mesh is 2×2 shifted for structures and 3×3 shifted for energies, which are extrapolated from a Gaussian smearing of 0.2 eV. Each energy had a search for lower electronic states. rev-vdW-DF2's also tested for a magnet, and the other methods have spin only where it found one. Wavenumbers are with the slab held still, so by the reduced mass the stretch of a bond to one of its atoms is too low, by up to about half where that atom is much the lighter. Reactants and products are each at their lowest found, and apart, from runs that aren't among those timed here. Atoms count as bonded within 1.22 times the sum of their covalent radii plus 0.1 Å, and hollows of different stacking aren't told apart.", "search": "The learned potential PET-MAD began 32 scans, and refined the lowest, which it also tried at 24 other places. Another learned potential climbed from 32 copies of the lowest tops. DFT tried 3 of the lowest paths, and a lower one may exist. Moves between sites and conformers are taken to be faster than the step. One calculator jumped between all these structures, which is the likely cause of any warning on its trajectory's energy.", "known_errors": ["Against 15 barriers of small molecules on Ru, Rh, Ir and NiAl, derived from measurements (three are those of functionals that match molecular beams, one of them RPBE), the mean absolute error was 0.41 eV (46% of the mean size) in rev-vdW-DF2, 0.50 (55%) in r²SCAN+rVV10, 0.35 (39%) in optB88-vdW and 0.16 (18%) in RPBE. On average rev-vdW-DF2 put the 7 from the gas 0.56 eV (77%) too low, the 5 splittings on the surface 0.29 eV (31%) too low and the 3 recombinations 0.28 eV (22%) too high. In rev-vdW-DF2, 29 differences between them of over 0.2 eV (0.87 on average) were 58% off, and 86% had the right sign. So rev-vdW-DF2 missed our pass mark (0.2 eV and 25%, with differences under 50% off and 85% right in sign). RPBE met it. Trends between faces are barely tested. No measured case had a halogen, a precursor or a large ligand, or was on Mo or a silicide.", "In all 26 whole reactions that were checked against tabulated enthalpies (of metal halides, carbonyls and RuO₄), all four methods put the way from the gaseous precursor to the film too far uphill, by a mean 1.6 to 1.9 eV a molecule (47% to 57% of the mean size). Their spread doesn't show this error, and how it's shared among the steps is unknown.", "A random 162 steps were searched again on PET-MAD alone, about three times as hard and from another seed. In rev-vdW-DF2 its top was over 0.1 eV lower (about 14% of a typical barrier) in 24, and that much higher in 11. Only 10 of the lower ones were converged saddles that lead to the products, and those were at most 0.5 eV lower.", "As a test of the program alone, VASP made r²SCAN+rVV10 single points on the same structures for 1099 steps of smaller fragments without spin. Its barriers differed from our DFT code's by a mean 0.004 eV (0.6% of their mean size), and by at most 0.03."], "outcome": "The top is a saddle that was converged on DFT's forces, with a negative curvature along its mode. DFT relaxations from its two sides gave the structures before and after it. Those could stop at 0.05 eV/Å, so either may be a shelf and no true minimum.", "top_above_the_reactants_eV": {"rev-vdW-DF2": 0.85, "optB88-vdW": 0.75, "RPBE": 0.52}, "reaction_energy_eV": {"rev-vdW-DF2": 0.25, "optB88-vdW": 0.15, "RPBE": -0.22, "signs": "differ, but only by RPBE's"}, "rates": {"about": "By transition-state theory, at kT/h over the highest in free energy of the top and the two sides, with no tunnelling, diffusion or count of equivalent paths. Where two fragments meet, a constant is per site, and is to be multiplied by both coverages. The adsorbate's atoms vibrate harmonically on a rigid slab, with imaginary modes and those under 50 cm⁻¹ raised to that, which understates the entropy of what is loosely bound.", "°C": [200, 300, 400], "forward": {"rev-vdW-DF2_zero_point_change_to_the_top_eV": -0.03, "rev-vdW-DF2_prefactor_over_the_top_at_300_°C_per_s": "7.4e+13", "log10_rate_constant_per_s": {"rev-vdW-DF2": [5.0, 6.6, 7.7], "r²SCAN+rVV10": [2.1, 4.3, 5.7], "optB88-vdW": [6.1, 7.5, 8.5], "RPBE": [8.6, 9.6, 10.2], "range": [6.5, 5.3, 4.5], "range_without_RPBE": [4.0, 3.2, 2.8]}}, "backward": {"rev-vdW-DF2_zero_point_change_to_the_top_eV": -0.04, "rev-vdW-DF2_prefactor_over_the_top_at_300_°C_per_s": "9.8e+11", "log10_rate_constant_per_s": {"rev-vdW-DF2": [6.0, 7.0, 7.8], "r²SCAN+rVV10": [5.5, 6.6, 7.4], "optB88-vdW": [6.0, 7.1, 7.8], "RPBE": [4.6, 5.9, 6.8], "range": [1.4, 1.2, 1.0], "range_without_RPBE": [0.5, 0.5, 0.4]}}}, "in_rev-vdW-DF2": {"apart": {"Co(CH2CHCH2)(CO)*": "Co to 2 Al and 2 Co; C to 1 Co (×3); C to 1 Al and 2 Co", "Co(CO)*": "Co to 2 Al and 2 Co; C to 1 Co", "CH2CHCH2*": "C to 1 Co (×3)"}, "along_the_path": {"before": {"eV_against_the_top_on_the_structures_mesh": -0.02, "parting_Co1–C7_Å": 2.13, "bonded": "Co to 1 Al and 2 Co; C to 1 Co (×4)"}, "top": {"eV_against_the_top_on_the_structures_mesh": 0.0, "parting_Co1–C7_Å": 2.44, "bonded": "Co to 1 Al and 2 Co; C to 1 Co (×4)"}, "after": {"eV_against_the_top_on_the_structures_mesh": -0.53, "parting_Co1–C7_Å": 4.01, "bonded": "Co to 2 Al and 2 Co; C to 1 Co (×3); C to 1 Al and 1 Co"}}, "at_the_top": {"bonds_to_the_slab_Å": {"Co1–Al(s)": [2.24], "Co1–Co(s)": [2.31, 2.54], "C2–Co(s)": [2.05], "C5–Co(s)": [2.1], "C7–Co(s)": [2.1], "C10–Co(s)": [1.82]}, "own_bonds_Å": {"C2–C5": 1.47, "C5–C7": 1.45, "C7–H9": 1.14, "Co1–C10": 1.88, "C10–O11": 1.2}, "bader_charges_e": {"Co1": -0.07, "C2": -0.18, "C5": -0.13, "C7": -0.28, "C10": 0.59, "O11": -1.09}, "work_function_eV": {"clean": 5.0, "with_it": 4.63}, "d_band_centre_of_the_bonded_atoms_when_clean_eV": -0.72, "moment_of_the_cell_μB": 1.97, "largest_move_of_a_slab_atom_Å": 0.25, "wavenumbers_cm-1": "58i 48 82 104 115 141 193 234 294 377 389 406 425 453 481 633 698 840 903 920 990 1041 1144 1236 1310 1351 1411 1727 2451 2930 2984 3016 3044", "structure_Å": "Co1 0.00 0.00 1.65; C2 -0.38 4.38 1.93; H3 0.55 3.94 2.32; H4 -0.58 5.32 2.47; C5 -1.52 3.44 1.94; H6 -2.45 3.83 2.37; C7 -1.36 2.00 1.95; H8 -2.17 1.43 2.42; H9 -0.33 1.72 2.34; C10 0.08 -1.87 1.82; O11 0.21 -2.36 2.91; Al(s) -1.22 0.37 -0.20; Co(s) -0.18 -1.94 0.03; Co(s) 1.38 0.29 -0.18; Co(s) -0.29 4.89 -0.05; Co(s) -1.85 2.68 0.02"}}, "notes": ["The top's structure and vibrations were found without spin. Its single point has spin, which lowers it by 0.13 eV in rev-vdW-DF2."], "doubts": ["Some of these results are doubtful; see the notes after them."], "notes_on_the_results": {"doubts": ["Co(CO)* has a moment, but r²SCAN+rVV10 would make the whole slab a magnet. So that method ran without spin, and its energy includes rev-vdW-DF2's change with spin, of -0.35 eV.", "The top has a force of 0.42 eV/Å in the run that gave its energy.", "The top has a moment, but r²SCAN+rVV10 would make the whole slab a magnet. So that method ran without spin, and its energy includes rev-vdW-DF2's change with spin, of -0.16 eV."]}, "run_times": ["a search for a fragment's poses with the learned potential PET-MAD (75 atoms): 693 s on 16 vCPUs (AMD EPYC).", "a search for a step's saddles with the learned potential PET-MAD (75 atoms): 1,597 s on 16 vCPUs (AMD EPYC).", "rev-vdW-DF2 search for a saddle and its ends in our DFT code, with the learned potential PET-MAD choosing the steps, 3 runs (75 atoms): 690 to 1,267 s each on 16 vCPUs (AMD EPYC).", "rev-vdW-DF2 relaxation of a slab in our DFT code (64 atoms): 17 s on 16 vCPUs (AMD EPYC).", "rev-vdW-DF2 single point on a slab in our DFT code, with a search for lower electronic states, 4 runs (64 to 75 atoms): 11 to 874 s each on 16 vCPUs (AMD EPYC).", "r²SCAN+rVV10 single point on a slab in our DFT code, with a search for lower electronic states, 2 runs (64 to 75 atoms): 62 to 126 s each on 16 vCPUs (AMD EPYC).", "optB88-vdW single point on a slab in our DFT code, with a search for lower electronic states, 2 runs (64 to 75 atoms): 23 to 600 s each on 16 vCPUs (AMD EPYC).", "RPBE single point on a slab in our DFT code, with a search for lower electronic states, 2 runs (64 to 75 atoms): 15 to 510 s each on 16 vCPUs (AMD EPYC).", "searches for saddles and their ends with a learned potential, and not DFT (75 atoms): 28 s on one shared H100.", "rev-vdW-DF2 force constants of an adsorbate by finite differences in our DFT code, 2 runs (75 atoms): 419 to 481 s each on 16 vCPUs (AMD EPYC)."]}